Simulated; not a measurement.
{"formula": "BiSbTe3", "space_group": "R3m", "property": "point defect", "of": {"defect": "interstitial Te"}, "method": {"name": "r²SCAN+rVV10 supercell at one k-point, searched from several starting structures in PBEsol, corrected for its size, and set against HSE06's band edges", "program": "VASP 6.6.1, with our DFT code for the band edges and the permittivity, and pydefect 0.10.1 for the correction", "known_error": "This sort of defect wasn't checked systematically, but donors' levels deeper than 0.1 eV were 0.4 eV from measured ones on average, and anion vacancies' 0.6 eV; formation energies were 0.5 eV off for Schottky and Frenkel pairs, nearly all in halides, and a like calculation of neutral oxygen vacancies was 0.8 eV off."}, "notes": ["Charges from 0 to −2 were calculated, in a supercell of 50 atoms whose images lie 11.5 Å apart. There, at one mean-value k-point, away from Γ, VASP relaxed nine defect structures with PBEsol, and then, with r²SCAN+rVV10, the best at each charge that the defect held. A relaxation stops, often at its first step in the second functional, once it is predicted to gain under 4 meV more in the first or 8 meV in the second, and that gain is counted. One that runs out of steps may have up to 50 meV left. The size correction (after Kumagai and Oba) uses a static permittivity of 23 to 150 by axis, from our DFT code's perturbation theory with r²SCAN. That functional gives this crystal a direct gap of only 0.51 eV, so the permittivity is a rough one, from a coarse k-mesh that avoids the points of high symmetry.", "The remaining notes are on the crystal's structure and ground state.", "Without spin–orbit coupling, the gap in r²SCAN+rVV10 of a compound of Pb, Bi or Po can be far wider than the real one, as it is in PbTe and Bi₂Te₃.", "With spin–orbit coupling a gap in r²SCAN+rVV10 is usually too narrow, so it needn't be nearer the real one than the gap without."], "caution": "Some of these results are doubtful; see the notes after them.", "structure": {"cell": {"a": 4.338, "c": 31.251}, "sites": [["Bi", "3a", 0, 0, 0], ["Sb", "3a", 0, 0, 0.2046], ["Te", "3a", 0, 0, 0.3893], ["Te", "3a", 0, 0, 0.6006], ["Te", "3a", 0, 0, 0.8181]], "relaxed_in": "r²SCAN+rVV10", "starting_structure": "a calculated one from the Materials Project"}, "values": {"host_band_gap_eV": 0.64, "stable_charges": [0], "further_charges_may_be_stable": true, "transition_levels": [], "formation_energy_with_fermi_level_at_valence_band_top_eV": {"0": 1.78, "-1": 2.68, "-2": 3.19}, "formation_energy_with_fermi_level_in_mid_gap_eV": 1.78, "growth_for_these_energies": {"favours_the_defect": "most", "chemical_potentials_from_elements_at_0_K_eV": {"Te": 0.0}, "in_equilibrium_with": ["elemental Te"]}, "opposite_growth": {"chemical_potentials_from_elements_at_0_K_eV": {"Te": -0.22}, "in_equilibrium_with": ["elemental Sb", "solid Bi₂Te₃ from the Materials Project"], "adds_to_formation_energy_eV": 0.22}}, "ground_state": {"method": "r²SCAN+rVV10", "program": "our DFT code", "energy_above_hull_meV_per_atom": 2, "magnetic_order": "none"}, "notes_on_the_results": {"notes": ["Aligned by the mean electrostatic potential, HSE06's valence-band top lies 0.14 eV below r²SCAN+rVV10's, and its conduction-band bottom 0.03 eV above r²SCAN+rVV10's, whose gap is 0.47 eV with the supercell's settings. Spin–orbit coupling is left out, and may narrow that gap by up to about 1 eV. Unless it is said below, a deep level stays put while those edges move, so its depth changes by that edge's shift.", "The defect is neutral at every Fermi level, with no level in the gap. No negative state was found to be stable in the gap (though the crossing (0/−2) lies only 0.06 eV inside the conduction band).", "At a charge of 0, it has 3 Te at 2.74 to 3.24 Å and 1 Sb at 2.81 Å, and one Te atom has moved 1.1 Å away from it.", "At a charge of −2 it or the atoms near it can rearrange, but the best such structure that was found misses being stable by 0.12 eV where it comes nearest: it has 3 Bi at 2.86 to 3.37 Å and 2 Te at 3.19 to 3.30 Å, and one Bi atom has moved 2.4 Å away from it.", "These energies put the crystal 2 meV per atom above its competing phases of other formulas, which is within the functional's error, so it is taken as level with them, which narrows the chemical potentials' range or fixes them.", "No run was made at a positive charge, since the search stops where PBEsol shows no level of the defect's own for more holes, so such a state isn't ruled out. Not every starting structure settled in the search for a distortion that traps a hole at a charge of −2, so a lower state at a charge of −1 may have been missed.", "At a charge of −1, where it isn't stable, the last carriers may be the band's own, which only so small a cell holds near the defect. Only its likeliest places were calculated, so a lower one may have been missed. Only the nearest neighbours are listed, so longer bonds may be left out."]}, "run_times": {"this_property": ["Our DFT code, r²SCAN single point, 2 runs (5 atoms): 9 s (64 k-points) and 10 s (338 k-points) on 4 vCPUs.", "Our DFT code, r²SCAN single point with band energies, 4 runs (5 atoms): from 8 s (144 k-points, bands at 14 k-points) to 15 s (144 k-points, bands at 88 k-points) on 4 vCPUs, summing to 39 s.", "Our DFT code, HSE06 single point with band energies (5 atoms, 100 k-points, bands at 9 k-points): 97 s on 16 vCPUs (AMD EPYC).", "Our DFT code, r²SCAN DFPT permittivity and Born charges with their ground state (5 atoms, 50 k-points): 2.5 min on 4 vCPUs (AMD EPYC).", "Our DFT code, r²SCAN DFPT Γ-point phonons with their ground state (5 atoms, 50 k-points): 6.8 min on 4 vCPUs (Intel Xeon 6975P-C).", "pydefect, finite-size charge corrections, 6 runs: 2 s each on 4 vCPUs (Intel Xeon), summing to 12 s.", "Its runs, timed or not, include those on the perfect crystal, and any on an element, but not those behind its hull of competing phases."]}}